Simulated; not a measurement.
{"formula": "Rh2NbSi", "space_group": "P4/mmm", "property": "Bader charges", "method": {"name": "r²SCAN, with Bader's analysis of the density", "program": "our DFT code", "known_error": "In our tests on over 100 crystals, our DFT code's and VASP's mean charges of an element differed by 0.01 e in the median, and by about 0.3 e at most, in perchlorates, where our DFT code's match a calculation with all the electrons."}, "notes": ["A Bader charge is not an oxidation state: in a salt it's usually smaller, and in an alloy it also counts how the atoms share the space.", "Our own script averages the atoms' charges, and gives any maximum of the density on a bond between two like atoms of a non-metal or metalloid to those atoms.", "Electrons between the atoms, as in an electride, count as an atom's unless the density has a maximum there."], "structure": {"cell": {"a": 2.826, "c": 7.027}, "sites": [["Rh", "2g", 0, 0, 0.2948], ["Nb", "1c", 0.5, 0.5, 0], ["Si", "1d", 0.5, 0.5, 0.5]], "relaxed_in": "r²SCAN", "starting_structure": "a calculated one from the Alexandria database"}, "values": {"mean_charges_e": {"Rh": -1.01, "Nb": 0.98, "Si": 1.04}, "mean_basin_volumes_Å3": {"Rh": 16.5, "Nb": 14.3, "Si": 8.8}}, "ground_state": {"method": "r²SCAN", "program": "our DFT code", "energy_above_hull_meV_per_atom": 90, "magnetic_order": "none"}, "run_times": {"this_property": ["Our DFT code, r²SCAN single point with Bader charges (4 atoms, 3,888 k-points): 18 s on 4 vCPUs (AMD EPYC)."]}}